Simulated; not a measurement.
{"material": "Al(111) on HfSi(210) (FeB structure)", "family": "metal films on silicides and a germanide", "design": {"metal": "Al(111)", "substrate": "HfSi(210)"}, "interface": "Al(111) on HfSi(210) (FeB structure)", "metal_structure": "fcc", "model": "A clean film on a clean face, at 0 K. It is strained to a common cell with at least six of its atoms to a layer, and never to a smaller one or a multiple of that, even where the two lattices match, so it usually meets the face at many different sites. The work of adhesion is the work to part them, or twice the metal's surface energy if that is less. The contact angle follows from it by the Young–Dupré equation.", "method": "r²SCAN+rVV10 with PAW at 450 eV, in the DFT code. The learned potential PET-MAD searched for the face's reconstruction and the film's placing, and DFT relaxed the lowest that it found, with the ceramic's lower half held and the film's outer layers rigid. There is no dipole correction. Each material's crystal and surface energy, and an insulator's band edges, were calculated once beforehand, and aren't among this design's timed runs.", "check_against_measurements": {"summary": "No measurement of wetting was found for these crystals, so the values are unchecked. On insulating oxides and halides, the same method's changes were 0.73 J/m² off, against 0.84 for predicting none.", "properties": {}}, "work_of_adhesion_J_per_m2": 2.06, "work_to_part_J_per_m2": 2.2, "work_to_part_before_sides_relax_J_per_m2": 2.43, "work_to_part_by_PET_MAD_J_per_m2": 2.02, "given_back_as_sides_relax_J_per_m2": {"film": 0.1, "ceramic": 0.13}, "contact_angle_degrees": 0, "metal_surface_energy_J_per_m2": 1.03, "ceramic_surface_energy_mean_of_both_faces_J_per_m2": 1.83, "first_layer_above_highest_ceramic_atom_angstrom": 2.04, "first_layer_to_nearest_ceramic_atom": {"Al–Si": {"least_angstrom": 2.48, "mean_angstrom": 2.77, "film_atoms": 15, "film_atoms_near_the_least": 11, "near_means_within_angstrom": 0.35}, "Al–Hf": {"least_angstrom": 2.78, "mean_angstrom": 2.96, "film_atoms": 15, "film_atoms_near_the_least": 13, "near_means_within_angstrom": 0.35}}, "in_the_top_angstrom_of_a_cell_of_the_bare_face": "4 Si and 4 Hf", "area_angstrom2": 106.2, "film_principal_strains": [0.0368, -0.0095], "angle_as_laid_between_film_shortest_in_plane_bond_and_face_shortest_repeat_degrees": 13.7, "k_mesh": [3, 3, 1], "crystals": ["HfSi is indexed in Pnma, with a = 6.851 Å, b = 3.763 Å, c = 5.215 Å, as DFT relaxed it. It started from the Crystallography Open Database's entry 1538648, which PET-MAD relaxed first."], "structure_relaxed_by_PET_MAD": {"cell_angstrom": [[-10.178, 0.0, 0.0], [0.0, -10.43, 0.0], [0.0, 0.0, 28.547]], "elements": ["Si", "Si", "Si", "Si", "Hf", "Hf", "Hf", "Hf", "Hf", "Hf", "Hf", "Hf", "Si", "Si", "Si", "Si", "Si", "Si", "Si", "Si", "Hf", "Hf", "Hf", "Hf", "Hf", "Hf", "Hf", "Hf", "Si", "Si", "Si", "Si", "Si", "Si", "Si", "Si", "Hf", "Hf", "Hf", "Hf", "Hf", "Hf", "Hf", "Hf", "Si", "Si", "Si", "Si", "Si", "Si", "Si", "Si", "Hf", "Hf", "Hf", "Hf", "Hf", "Hf", "Hf", "Hf", "Si", "Si", "Si", "Si", "Al", "Al", "Al", "Al", "Al", "Al", "Al", "Al", "Al", "Al", "Al", "Al", "Al", "Al", "Al", "Al", "Al", "Al", "Al", "Al", "Al", "Al", "Al", "Al", "Al", "Al", "Al", "Al", "Al", "Al", "Al", "Al", "Al", "Al", "Al", "Al", "Al", "Al", "Al", "Al", "Al", "Al", "Al", "Al", "Al", "Al", "Al", "Al", "Al", "Al", "Al", "Al", "Al", "Al", "Al", "Al", "Al", "Al", "Al", "Al"], "positions_angstrom": [[-3.288, -3.368, 5.501], [-3.288, -8.584, 5.501], [-8.377, -4.456, 5.5], [-8.377, -9.671, 5.5], [-0.654, -3.247, 5.914], [-0.654, -8.462, 5.914], [-5.743, -4.577, 5.914], [-5.743, -9.792, 5.914], [-2.696, -0.665, 6.354], [-2.696, -5.88, 6.354], [-7.785, -1.943, 6.354], [-7.785, -7.159, 6.354], [-5.093, -1.916, 6.201], [-5.093, -7.131, 6.201], [-0.004, -0.693, 6.202], [-0.004, -5.908, 6.202], [-6.068, -3.289, 8.158], [-6.068, -8.504, 8.158], [-0.979, -4.534, 8.158], [-0.979, -9.75, 8.158], [-8.472, -4.568, 8.307], [-8.472, -9.784, 8.307], [-3.383, -3.255, 8.307], [-3.383, -8.47, 8.307], [-5.453, -0.656, 8.819], [-5.453, -5.871, 8.819], [-0.364, -1.952, 8.819], [-0.364, -7.167, 8.819], [-7.851, -1.881, 8.979], [-7.851, -7.097, 8.979], [-2.762, -0.726, 8.979], [-2.762, -5.942, 8.979], [-8.782, -3.336, 10.692], [-8.787, -8.534, 10.694], [-3.694, -4.496, 10.697], [-3.693, -9.706, 10.695], [-1.007, -4.581, 10.86], [-1.003, -9.796, 10.838], [-6.094, -3.245, 10.847], [-6.095, -8.453, 10.856], [-8.144, -0.642, 11.357], [-8.136, -5.862, 11.379], [-3.048, -1.967, 11.383], [-3.046, -7.174, 11.367], [-0.365, -1.947, 11.492], [-0.362, -7.128, 11.518], [-5.449, -0.675, 11.485], [-5.449, -5.898, 11.525], [-1.31, -3.328, 13.364], [-1.327, -8.527, 13.27], [-6.391, -4.506, 13.298], [-6.419, -9.729, 13.268], [-3.731, -4.521, 13.441], [-3.737, -9.775, 13.447], [-8.805, -3.235, 13.426], [-8.822, -8.468, 13.436], [-0.725, -0.634, 13.743], [-0.635, -5.909, 13.886], [-5.841, -1.957, 13.764], [-5.742, -7.21, 13.87], [-3.145, -1.882, 14.116], [-3.078, -7.094, 14.07], [-8.238, -0.646, 14.071], [-8.123, -5.903, 14.126], [-10.431, -12.763, 16.0], [-7.602, -12.25, 16.172], [-15.127, -11.259, 16.156], [-12.457, -10.586, 16.091], [-11.239, -15.423, 16.471], [-8.57, -14.829, 16.189], [-5.691, -14.198, 16.003], [-13.19, -13.582, 16.258], [-11.84, -18.228, 16.135], [-9.237, -17.594, 16.164], [-6.546, -16.795, 16.389], [-14.016, -16.215, 16.15], [-9.738, -9.921, 16.074], [-7.069, -19.573, 15.913], [-14.528, -18.963, 16.124], [-12.044, -12.238, 18.418], [-9.32, -11.564, 18.344], [-6.63, -10.84, 18.389], [-14.088, -10.172, 18.448], [-12.779, -15.06, 18.567], [-9.996, -14.29, 18.521], [-7.275, -13.682, 18.473], [-14.769, -12.957, 18.408], [-13.443, -17.828, 18.397], [-10.735, -17.175, 18.524], [-8.077, -16.442, 18.497], [-15.466, -15.719, 18.501], [-11.377, -19.909, 18.421], [-8.652, -19.247, 18.398], [-5.971, -18.539, 18.475], [-13.648, -11.76, 20.744], [-10.933, -11.065, 20.744], [-8.219, -10.37, 20.744], [-5.505, -9.674, 20.744], [-14.326, -14.542, 20.744], [-11.612, -13.847, 20.744], [-8.898, -13.151, 20.744], [-6.184, -12.456, 20.744], [-15.005, -17.323, 20.744], [-12.29, -16.628, 20.744], [-9.576, -15.933, 20.744], [-6.862, -15.237, 20.744], [-12.969, -19.41, 20.744], [-10.255, -18.714, 20.744], [-7.541, -18.019, 20.744], [-10.481, -12.688, 23.047], [-7.767, -11.992, 23.047], [-15.231, -11.297, 23.047], [-12.517, -10.602, 23.047], [-11.16, -15.469, 23.047], [-8.445, -14.774, 23.047], [-5.731, -14.078, 23.047], [-13.195, -13.383, 23.047], [-11.838, -18.25, 23.047], [-9.124, -17.555, 23.047], [-6.41, -16.86, 23.047], [-13.874, -16.164, 23.047], [-9.802, -9.906, 23.047], [-7.088, -19.641, 23.047], [-14.552, -18.946, 23.047]]}, "structure_relaxed_by_DFT": {"cell_angstrom": [[-10.178, 0.0, 0.0], [0.0, -10.43, 0.0], [0.0, 0.0, 28.547]], "elements": ["Si", "Si", "Si", "Si", "Hf", "Hf", "Hf", "Hf", "Hf", "Hf", "Hf", "Hf", "Si", "Si", "Si", "Si", "Si", "Si", "Si", "Si", "Hf", "Hf", "Hf", "Hf", "Hf", "Hf", "Hf", "Hf", "Si", "Si", "Si", "Si", "Si", "Si", "Si", "Si", "Hf", "Hf", "Hf", "Hf", "Hf", "Hf", "Hf", "Hf", "Si", "Si", "Si", "Si", "Si", "Si", "Si", "Si", "Hf", "Hf", "Hf", "Hf", "Hf", "Hf", "Hf", "Hf", "Si", "Si", "Si", "Si", "Al", "Al", "Al", "Al", "Al", "Al", "Al", "Al", "Al", "Al", "Al", "Al", "Al", "Al", "Al", "Al", "Al", "Al", "Al", "Al", "Al", "Al", "Al", "Al", "Al", "Al", "Al", "Al", "Al", "Al", "Al", "Al", "Al", "Al", "Al", "Al", "Al", "Al", "Al", "Al", "Al", "Al", "Al", "Al", "Al", "Al", "Al", "Al", "Al", "Al", "Al", "Al", "Al", "Al", "Al", "Al", "Al", "Al", "Al", "Al"], "positions_angstrom": [[-3.288, -3.368, 5.501], [-3.288, -8.584, 5.501], [-8.377, -4.456, 5.5], [-8.377, -9.671, 5.5], [-0.654, -3.247, 5.914], [-0.654, -8.462, 5.914], [-5.743, -4.577, 5.914], [-5.743, -9.792, 5.914], [-2.696, -0.665, 6.354], [-2.696, -5.88, 6.354], [-7.785, -1.943, 6.354], [-7.785, -7.159, 6.354], [-5.093, -1.916, 6.201], [-5.093, -7.131, 6.201], [-0.004, -0.693, 6.202], [-0.004, -5.908, 6.202], [-6.068, -3.289, 8.158], [-6.068, -8.504, 8.158], [-0.979, -4.534, 8.158], [-0.979, -9.75, 8.158], [-8.472, -4.568, 8.307], [-8.472, -9.784, 8.307], [-3.383, -3.255, 8.307], [-3.383, -8.47, 8.307], [-5.453, -0.656, 8.819], [-5.453, -5.871, 8.819], [-0.364, -1.952, 8.819], [-0.364, -7.167, 8.819], [-7.851, -1.881, 8.979], [-7.851, -7.097, 8.979], [-2.762, -0.726, 8.979], [-2.762, -5.942, 8.979], [-8.829, -3.348, 10.687], [-8.834, -8.547, 10.687], [-3.739, -4.49, 10.699], [-3.744, -9.699, 10.685], [-1.058, -4.568, 10.871], [-1.055, -9.782, 10.852], [-6.145, -3.267, 10.864], [-6.15, -8.474, 10.87], [-8.216, -0.656, 11.346], [-8.207, -5.877, 11.362], [-3.123, -1.958, 11.364], [-3.118, -7.164, 11.355], [-0.438, -1.948, 11.487], [-0.436, -7.127, 11.502], [-5.521, -0.693, 11.474], [-5.523, -5.903, 11.509], [-1.392, -3.327, 13.365], [-1.406, -8.53, 13.278], [-6.471, -4.513, 13.309], [-6.506, -9.743, 13.279], [-3.816, -4.525, 13.435], [-3.831, -9.782, 13.397], [-8.898, -3.257, 13.402], [-8.915, -8.473, 13.413], [-0.806, -0.641, 13.709], [-0.743, -5.915, 13.836], [-5.934, -1.956, 13.742], [-5.842, -7.209, 13.814], [-3.23, -1.868, 14.095], [-3.188, -7.106, 14.05], [-8.338, -0.672, 14.055], [-8.228, -5.918, 14.092], [-10.425, -12.744, 16.0], [-7.644, -12.184, 16.177], [-15.157, -11.251, 16.132], [-12.522, -10.586, 16.068], [-11.254, -15.4, 16.43], [-8.559, -14.81, 16.168], [-5.713, -14.161, 16.034], [-13.2, -13.548, 16.236], [-11.891, -18.22, 16.12], [-9.284, -17.58, 16.141], [-6.598, -16.778, 16.343], [-14.034, -16.195, 16.14], [-9.79, -9.909, 16.05], [-7.132, -19.572, 15.916], [-14.595, -18.94, 16.078], [-12.044, -12.225, 18.417], [-9.328, -11.541, 18.344], [-6.625, -10.815, 18.394], [-14.081, -10.156, 18.433], [-12.798, -15.033, 18.538], [-10.006, -14.295, 18.499], [-7.293, -13.666, 18.462], [-14.775, -12.94, 18.407], [-13.452, -17.813, 18.376], [-10.748, -17.166, 18.5], [-8.079, -16.427, 18.484], [-15.488, -15.718, 18.475], [-11.394, -19.878, 18.402], [-8.654, -19.229, 18.406], [-5.984, -18.514, 18.453], [-13.656, -11.758, 20.715], [-10.942, -11.063, 20.715], [-8.228, -10.368, 20.715], [-5.514, -9.672, 20.715], [-14.334, -14.54, 20.715], [-11.62, -13.845, 20.715], [-8.906, -13.149, 20.715], [-6.192, -12.454, 20.715], [-15.013, -17.321, 20.715], [-12.299, -16.626, 20.715], [-9.585, -15.931, 20.715], [-6.87, -15.235, 20.715], [-12.977, -19.408, 20.715], [-10.263, -18.712, 20.715], [-7.549, -18.017, 20.715], [-10.489, -12.686, 23.018], [-7.775, -11.99, 23.018], [-15.239, -11.295, 23.018], [-12.525, -10.6, 23.018], [-11.168, -15.467, 23.018], [-8.454, -14.772, 23.018], [-5.74, -14.076, 23.018], [-13.203, -13.381, 23.018], [-11.846, -18.248, 23.018], [-9.132, -17.553, 23.018], [-6.418, -16.858, 23.018], [-13.882, -16.162, 23.018], [-9.811, -9.904, 23.018], [-7.097, -19.639, 23.018], [-14.56, -18.944, 23.018]]}, "work_of_adhesion_is_capped": "The calculated work to part is larger than the metal's own work of cohesion, so the work of adhesion is the latter. The work to part is the interface's, and a margin of under about 0.1 J/m² doesn't settle which would break first.", "run_times": ["search of a film's placings with PET-MAD (124 atoms): 74 s on 16 vCPUs (AMD EPYC).", "r²SCAN+rVV10 relaxation of a slab, 5 runs (60 to 124 atoms): 74 to 270 s each on 16 vCPUs (AMD EPYC, Intel Xeon)."]}